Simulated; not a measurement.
{"formula": "SrRh2Cu4", "space_group": "I4/mmm", "property": "Bader charges", "method": {"name": "r²SCAN, with Bader's analysis of the density", "program": "our DFT code", "known_error": "In our tests on over 100 crystals, our DFT code's and VASP's mean charges of an element differed by 0.01 e in the median, and by about 0.3 e at most, in perchlorates, where our DFT code's match a calculation with all the electrons."}, "notes": ["A Bader charge is not an oxidation state: in a salt it's usually smaller, and in an alloy it also counts how the atoms share the space.", "Our own script averages the atoms' charges, and gives any maximum of the density on a bond between two like atoms of a non-metal or metalloid to those atoms.", "Electrons between the atoms, as in an electride, count as an atom's unless the density has a maximum there.", "The remaining notes are on the crystal's structure and ground state.", "r²SCAN can give a metal moments that are too large, or that the real one lacks, and can choose the wrong order."], "caution": "The crystal's structure or ground state is in some doubt; see the notes after the results.", "values": {"mean_charges_e": {"Sr": 1.32, "Rh": -0.47, "Cu": -0.09}, "mean_basin_volumes_Å3": {"Sr": 15.8, "Rh": 17.9, "Cu": 13.7}}, "structure": {"cell": {"a": 6.45, "c": 5.114}, "sites": [["Sr", "2a", 0, 0, 0], ["Rh", "4d", 0, 0.5, 0.25], ["Cu", "8h", 0.3075, 0.3075, 0]], "relaxed_in": "r²SCAN", "starting_structure": "a calculated one from the Alexandria database"}, "ground_state": {"method": "r²SCAN", "program": "our DFT code", "energy_above_hull_meV_per_atom": 86, "magnetic_order": "ferromagnetic"}, "notes_on_the_results": {"notes": ["The remaining notes are on the crystal's structure and ground state.", "The ground state leaves out spin–orbit coupling, which is strong on Rh, and can change or remove the moments, and with them the order and any gap."]}, "run_times": {"this_property": ["Our DFT code, r²SCAN single point with Bader charges (7 atoms, 864 k-points, spin-polarised): 60 s on 4 vCPUs (AMD EPYC)."]}}